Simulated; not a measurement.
{"formula": "Ag2CuCoO4", "space_group": "P2/m", "property": "altermagnetism and spin splitting", "method": {"name": "r²SCAN+U (U = 3 eV on Cu and 2.3 eV on Co)", "program": "dft", "known_error": "Its classing of a given order agreed with a second analysis for all 137 antiferromagnets in our tests, so it is as sure as the calculated order and structure."}, "notes": ["These values belong to the calculated collinear order, which may well not be the real one, and another order would have others.", "The remaining notes are on the crystal's structure and ground state.", "In our tests on ten oxides and oxychlorides of divalent Cu, the gap in r²SCAN with a U missed measured ones by 0.4 eV on average, and was from 1.0 too narrow to 0.4 too wide.", "r²SCAN+U can choose the wrong magnetic order, or give one to a crystal that really has none.", "Where Cu is beyond divalent, the gap and the moments can be false: r²SCAN with a U gave both to LaCuO₃, whose films are paramagnetic metals (Wang et al., arXiv:2504.07369, 2025)."], "structure": {"cell": {"a": 5.061, "b": 2.908, "c": 6.363, "beta": 105.47}, "sites": [["Ag", "1a", 0, 0, 0], ["Ag", "1e", 0.5, 0.5, 0], ["Cu", "1f", 0, 0.5, 0.5], ["Co", "1g", 0.5, 0, 0.5], ["O", "2m", 0.1246, 0, 0.3384], ["O", "2n", 0.3975, 0.5, 0.6595]], "relaxed_in": "r²SCAN+U (U = 3 eV on Cu and 2.3 eV on Co)", "starting_structure": "a calculated one, made by putting other elements into a structure from the Materials Project or the Crystallography Open Database and relaxing it with the learned potential PET-OMat"}, "values": {"is_altermagnet": false, "largest_spin_moment_within_a_sphere_μB": 0.94}, "ground_state": {"method": "r²SCAN+U", "program": "dft", "energy_above_hull_meV_per_atom": 13, "magnetic_order": "antiferromagnetic"}, "notes_on_the_results": {"notes": ["In the calculated order, spins are parallel out to 2.91 Å, and opposed in all of the Cu–Cu pairs at 5.06 Å and in none at 5.82 Å. The real crystal's pattern can be another.", "It isn't an altermagnet, since a translation takes one spin's atoms to the other's, which makes the two spins' bands the same at every k-point. None of the orders that were searched is one."]}}